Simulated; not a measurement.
{"formula": "C12H17NOZn", "space_group": "P-1", "property": "relaxed structure and formation energy", "method": {"name": "r²SCAN+rVV10", "program": "dft", "known_error": "On molecular and organic crystals with hydrogen in our tests, none with a Hubbard U, it put 14 formation energies 0.1 eV per atom below their measured enthalpies, and made volumes 5% too small, on average. Its competing phases and elements may have used any of our builds. Put on one zero, their energies agreed within 0.13 meV per atom in nine of ten, but about one magnetic run in fifty ended in another state."}, "notes": ["The hull is built from a list of measured and predicted phases of these elements, in the same method. Most of those were relaxed by a learned potential and then loosely by DFT, which in a few left the potential's cell as it was.", "The formation energy leaves out zero-point energy, which matters with so much hydrogen.", "The cohesive energy is relative to free atoms, and not to free molecules.", "An organic compound can lie far above the hull and still keep, since its bonds change only over high barriers.", "The groups are judged by their atoms' distances, and leave out bonds to metals.", "A label such as H1 counts that element's sites, in the structure's order.", "The formation energy is relative to N₂ molecules, H₂ molecules, hcp Zn, graphite and O₂ molecules.", "Our list of phases has no other structure of this formula, so none was compared.", "In a crystal of molecules, the gap in r²SCAN+rVV10 was typically 35 to 45% narrower than by G₀W₀ in our tests."], "values": {"formation_energy_eV_per_atom": -0.125, "energy_above_hull_meV_per_atom": 166, "cohesive_energy_eV_per_atom": 4.55, "band_gap_eV": 2.18, "gap_is_direct": false, "least_direct_gap_eV": 2.24, "density_g_per_cm3": 1.53, "volume_Å3_per_atom": 8.71, "magnetic_order": "none", "covalent_groups_of_non_metals_per_formula_unit": {"C10H12NO": 1, "C2H5": 1}, "dimensions_of_bonding": 0, "is_polar": false, "nearest_neighbours_Å": {"H–C": 1.08, "C–O": 1.31, "N–C": 1.32, "Zn–C": 1.96}, "neighbours": {"N": "2 C at 1.32 and 1.46 Å (122° apart) and 1 Zn at 1.98 Å", "H1, H2, H3, H4, H5, H6, H7, H8, H9, H10, H11, H12, H13, H14, H15, H16 and H17": "1 C at 1.08 to 1.10 Å", "Zn": "1 C at 1.96 Å, 1 N at 1.98 Å and 2 O at 2.07 and 2.15 Å [ZnCNO₂, with angles of 79 to 135°]", "C1, C3, C9, C11 and C12": "1 H at 1.08 to 1.09 Å and 2 C at 1.37 to 1.43 Å (C–C–C 126 to 132°)", "C2": "1 O at 1.31 Å and 2 C at 1.39 and 1.48 Å", "C4": "1 N at 1.32 Å and 2 C at 1.43 and 1.48 Å", "C5, C7 and C8": "3 H at 1.09 to 1.10 Å and 1 C at 1.52 to 1.53 Å", "C6": "2 H at 1.10 Å (106° apart), 1 C at 1.53 Å and 1 Zn at 1.96 Å (C–C–Zn 115°)", "C10": "1 H at 1.10 Å, 1 N at 1.46 Å and 2 C at 1.52 and 1.53 Å", "O": "1 C at 1.31 Å and 2 Zn at 2.07 and 2.15 Å"}, "shortest_distances_of_other_pairs_Å": {"Zn–Zn": 3.13}, "lowest_mixture_of_other_formulas": [{"formula": "CH4", "space_group": "I-43m", "share_of_atoms": 0.547, "formation_energy_eV_per_atom": -0.258, "structure_is_from": "the Materials Project"}, {"formula": "C", "share_of_atoms": 0.266}, {"formula": "NH3", "space_group": "P2_13", "share_of_atoms": 0.125, "formation_energy_eV_per_atom": -0.365, "structure_is_from": "the Materials Project"}, {"formula": "ZnO", "space_group": "P6_3mc", "share_of_atoms": 0.062, "formation_energy_eV_per_atom": -1.665, "structure_is_from": "the Materials Project"}], "energy_above_that_mixture_meV_per_atom": 166}, "structure": {"cell": {"a": 8.044, "b": 8.662, "c": 9.383, "alpha": 78.23, "beta": 88.41, "gamma": 60.96}, "sites": [["N", "2i", 0.1896, 0.1241, 0.3429], ["H", "2i", 0.0639, 0.6821, 0.2634], ["H", "2i", 0.0946, 0.4598, 0.8027], ["H", "2i", 0.1277, 0.7699, 1.0065], ["H", "2i", 0.1134, 0.3314, 0.0661], ["H", "2i", 0.1389, 0.0294, 0.0957], ["H", "2i", 0.242, 0.5711, 0.9392], ["H", "2i", 0.2827, 0.9094, 0.8217], ["H", "2i", 0.27, 0.3662, 0.1683], ["H", "2i", 0.3156, 0.8398, 0.2206], ["H", "2i", 0.3607, 0.4726, 0.7063], ["H", "2i", 0.3777, 0.6369, 0.0294], ["H", "2i", 0.3544, 0.2478, 0.0264], ["H", "2i", 0.3968, 0.7081, 0.7594], ["H", "2i", 0.38, 0.933, 0.0568], ["H", "2i", 0.4611, 0.0256, 0.2628], ["H", "2i", 0.4704, 0.1825, 0.3766], ["H", "2i", 0.4645, 0.6698, 0.4795], ["Zn", "2i", 0.0488, 0.8887, 0.6614], ["C", "2i", 0.0531, 0.3102, 0.6719], ["C", "2i", 0.0727, 0.2238, 0.5577], ["C", "2i", 0.1507, 0.3933, 0.7125], ["C", "2i", 0.2135, 0.1951, 0.4475], ["C", "2i", 0.2528, 0.6886, 0.9523], ["C", "2i", 0.2659, 0.7958, 0.8051], ["C", "2i", 0.2595, 0.2704, 0.1146], ["C", "2i", 0.2852, 0.9656, 0.1446], ["C", "2i", 0.3068, 0.4014, 0.6561], ["C", "2i", 0.3107, 0.0921, 0.2213], ["C", "2i", 0.3671, 0.2319, 0.4555], ["C", "2i", 0.4064, 0.3215, 0.5429], ["O", "2i", 0.0438, 0.8383, 0.4555]], "relaxed_in": "r²SCAN+rVV10", "before_relaxation": {"source": "a measured one from the Crystallography Open Database", "space_group": "P-1", "cell": {"a": 8.253, "b": 8.769, "c": 9.639, "alpha": 77.74, "beta": 87.1, "gamma": 61.94}, "sites": [["N", "2i", 0.1905, 0.1274, 0.3422], ["H", "2i", 0.0459, 0.6914, 0.2756], ["H", "2i", 0.0991, 0.444, 0.7842], ["H", "2i", 0.1274, 0.7658, 0.9868], ["H", "2i", 0.1412, 0.324, 0.0808], ["H", "2i", 0.1639, 0.0196, 0.1141], ["H", "2i", 0.2352, 0.5903, 0.925], ["H", "2i", 0.2544, 0.9093, 0.8175], ["H", "2i", 0.2853, 0.3479, 0.1672], ["H", "2i", 0.3211, 0.8563, 0.2213], ["H", "2i", 0.3412, 0.4601, 0.6942], ["H", "2i", 0.3473, 0.6597, 0.0016], ["H", "2i", 0.3515, 0.2441, 0.0402], ["H", "2i", 0.3622, 0.7343, 0.7562], ["H", "2i", 0.3743, 0.9413, 0.0739], ["H", "2i", 0.4434, 0.0392, 0.2626], ["H", "2i", 0.4515, 0.1922, 0.3869], ["H", "2i", 0.4944, 0.6687, 0.4775], ["Zn", "2i", 0.0411, 0.894, 0.6572], ["C", "2i", 0.0509, 0.3056, 0.6654], ["C", "2i", 0.0726, 0.2222, 0.5542], ["C", "2i", 0.1469, 0.3871, 0.7069], ["C", "2i", 0.2105, 0.1964, 0.445], ["C", "2i", 0.2384, 0.6957, 0.9406], ["C", "2i", 0.2468, 0.806, 0.799], ["C", "2i", 0.2689, 0.2682, 0.1186], ["C", "2i", 0.2912, 0.9666, 0.1519], ["C", "2i", 0.298, 0.3961, 0.6523], ["C", "2i", 0.3134, 0.0946, 0.2239], ["C", "2i", 0.3609, 0.2346, 0.4537], ["C", "2i", 0.3967, 0.3207, 0.5406], ["O", "2i", 0.041, 0.8409, 0.4596]]}}, "measured": ["Measured at 173 K: a = 8.253 Å, b = 8.769 Å, c = 9.639 Å, α = 77.74°, β = 87.10° and γ = 61.94° (Meyer et al., Organometallics, 2006; COD 4075562). The relaxed volume is 7.2% smaller. In the measured cell, the relaxed fractional coordinates put every atom but H within 0.15 Å of its measured place, and every H within 0.34 Å. A measured place of H is often rough, above all where it was found with X-rays, which hardly see H and put it too near the atom that it is bonded to."], "notes_on_the_results": {"notes": ["DFT reaches this structure both by itself and after a learned potential has taken the relaxation's first steps. No distortion of lower symmetry was looked for, except any that an order of spins or orbitals brings, so the crystal may be unstable against one.", "Its volume ends 7% smaller than in the measured structure from which it began. The calculation leaves out thermal and zero-point expansion.", "Through its 1 N and 2 O, Zn shares an edge with 1 Zn. That count leaves out C.", "The strongest bonds, judged by their lengths, form separate Zn₂C₂₄O₂N₂H₃₄ groups, and the shortest contact between those is H–H at 2.02 Å. Between atoms other than H it is C–C at 3.39 Å.", "No moments survive from a start with parallel spins.", "The band gap is indirect, from the zone-boundary point k = (0, 0, 0.5) to the zone-boundary point k = (0.5, 0, −0.5). The least direct gap lies at the zone-boundary point k = (0.5, 0, 0). Here k is in the reciprocal axes of the conventional cell."]}, "run_times": {"relaxation_and_ground_state": ["The learned potential PET-MAD, first guess at the structure, which DFT may not use (64 atoms): 51 s on 4 vCPUs (AMD EPYC).", "r²SCAN+rVV10 single point, 2 runs (64 atoms, 18 k-points, spin-polarised): 12 to 16 s each on 16 vCPUs (AMD EPYC).", "r²SCAN+rVV10 relaxation, 4 runs (64 atoms): from 10 s (18 k-points, 2 steps) to 37 s (18 k-points, 13 steps) on 16 vCPUs (AMD EPYC), summing to 1.7 min.", "r²SCAN+rVV10 single point with band energies, 3 runs (64 atoms, 18 k-points): from 19 s (bands at 67 k-points) to 25 s (bands at 97 k-points) on 16 vCPUs (AMD EPYC), summing to 63 s.", "Together these used 55 vCPU-minutes."]}}